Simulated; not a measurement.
{"formula": "TlCu7S4", "space_group": "P4/n", "property": "refractive index and optical absorption", "method": {"name": "r²SCAN by independent particles, moved to HSE06's gap, without excitons, local fields, phonons or spin–orbit coupling", "program": "dft", "known_error": "In our tests on 54 crystals with direct gaps over 1.2 eV, it missed the refractive index measured below the gap by 3% on average, while Abbe numbers were about a quarter too high, and absorption near the edge was often only half the measured."}, "notes": ["If p, d or f levels of Tl form a band edge, spin–orbit coupling mixes them, which can brighten a weak or forbidden transition, though not one that parity forbids, and can shrink the spread between polarisations.", "The onsets share the error of HSE06's gap. In our tests on 80 compounds of Cu or Ag, HSE06 missed the measured gap by 0.35 eV on average, and was usually too narrow.", "The remaining notes are on the crystal's structure and ground state.", "r²SCAN puts Cu's and Ag's filled d levels too high, so such a compound's gap is typically 0.6 to 1.1 eV too narrow, and can close."], "caution": "Some of these results are doubtful; see the notes after them.", "structure": {"origin_choice": 2, "cell": {"a": 10.184, "c": 7.612}, "sites": [["Tl", "2c", 0.25, 0.25, 0.1017], ["Tl", "2c", 0.25, 0.25, 0.6064], ["Cu", "4d", 0, 0, 0], ["Cu", "8g", 0.0165, 0.5603, 0.6573], ["Cu", "8g", 0.1036, 0.7163, 0.3999], ["Cu", "8g", 0.1119, 0.7258, 0.8968], ["S", "8g", 0.0153, 0.8104, 0.6434], ["S", "8g", 0.0125, 0.8142, 0.1436]], "relaxed_in": "r²SCAN", "starting_structure": "a calculated one from the Materials Project"}, "values": {"refractive_index_at_long_wavelengths": 3.11, "electronic_permittivity": 9.65, "refractive_index_at_589_nm": 3.86, "refractive_index_at_589_nm_by_polarisation": {"across c": 3.75, "along c": 4.08}, "birefringence_at_long_wavelengths": 0.05, "birefringence_at_589_nm": 0.328, "abbe_number": null, "onset_of_direct_absorption_at_1_per_μm_eV": 2.01, "onset_above_band_gap_eV": 0.44, "onset_of_direct_absorption_at_10_per_μm_eV": 2.4, "direct_absorption_at_589_nm_per_μm": 3.5, "efficiency_of_an_ideal_solar_cell_0.5_μm_thick_by_direct_absorption_percent": 17.7}, "ground_state": {"method": "r²SCAN", "program": "dft", "energy_above_hull_meV_per_atom": 26, "magnetic_order": "none"}, "notes_on_the_results": {"notes": ["Every transition is moved up by 0.75 eV, which makes the least direct gap 1.83 eV, as in HSE06. The band gap in HSE06 is 1.57 eV, and without phonons nothing is absorbed between the two.", "The transition across r²SCAN's least direct gap, at Z, is forbidden or nearly so: its Kane energy 2|p|²/m is under 0.01 eV. The first transition at that point whose mean Kane energy is 1 eV or more lies 0.52 eV higher.", "Some polarisation reaches 1 per μm at 1.93 eV, and at 2.07 eV all of them do, a spread of 0.14 eV. By axis, it is first reached at 2.07 eV across c and 1.93 eV along c.", "Up to 9 eV, the mean ε₂, smoothed by 0.1 eV, has peaks of 12 at 3.7 eV and 7.8 at 6.5 eV.", "Light of 589 nm lies above the direct gap, so the index there is the real part of a complex one, which we haven't tested and which can change fast with the wavelength. The mean index rises by 0.7168 from 656 to 486 nm, for an Abbe number of 4.0, which doesn't count, since the crystal absorbs at or near those wavelengths.", "Sunlight (AM1.5G) offers 26.5 mA/cm² above the band gap of 1.57 eV, of which a film 500 nm thick on a mirror, with no reflection at its front, absorbs 15.2 by direct transitions. With only the radiative loss of a perfect absorber with that gap, a film's efficiency would be 17.7%.", "Spin–orbit coupling, which is left out, narrows the least direct gap by 0.07 eV, and may move the onsets by as much."]}, "run_times": {"this_property": ["HSE06 single point with band energies (48 atoms, 8 k-points, bands at 4 k-points): 75 s on 32 vCPUs (Intel Xeon).", "r²SCAN single point with independent-particle optics (48 atoms, 24 k-points, 12-point k-mesh for the optics, 500 bands, k·p interpolation between the k-points): 1.9 min on 16 vCPUs (Intel Xeon).", "r²SCAN single point with independent-particle optics (48 atoms, 24 k-points, 1 k-point for the optics, 63 empty bands): 54 s on 16 vCPUs (Intel Xeon).", "Together these used 85 vCPU-minutes."]}}